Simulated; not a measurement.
{"formula": "BiCo2GaS6", "space_group": "P2_1/m", "property": "orbital make-up of the electronic states", "method": {"name": "r²SCAN, with Löwdin's projections of the states", "program": "our DFT code", "known_error": "In our tests on 61 crystals, our DFT code and VASP agreed within 0.05 eV on a centre and 1 point on a share nine times in ten, but another choice of orbitals often changes a share by 10 to 60% of itself, and typically moves a centre by 0.1 eV, or by 0.3 for an early metal's d and 0.7 for a metal's p."}, "notes": ["Our DFT code projects the states on free atoms' orbitals, made orthogonal by Löwdin's method, and our own script averages over energy, so counts and shares are approximate.", "A shell's centre is the mean energy of the middle 80% of its filled states, over all its element's atoms, and its marks are the means around their 10% and 90% points. Its count includes its share of the bonds, so a formally empty shell has one too.", "Energies are from the valence-band top, and states are counted down to −12 eV, or −17 for Bi 6s, Bi 6p, Ga 4s, Ga 4p and S 3p. A shell may have gaps between its marks, so its centre is a mean and needn't be a level. Weight in a distant band can pull a mark far out, and the centre too.", "The shares of the highest filled and the lowest empty state are means over any states that are degenerate with them. Those within 0.3 eV can differ, since a flatter band nearby can outweigh that state.", "The rest of the states lies in shells that aren't named, such as most elements' outer s, or in no orbital, as between the atoms. Most metals' empty p shells aren't projected on, so their neighbours' counts and shares take in part of that weight.", "These states are calculated without spin–orbit coupling, which would split Bi 6p.", "The remaining notes are on the crystal's structure and ground state.", "Without spin–orbit coupling, the gap in r²SCAN of a compound of Pb, Bi or Po can be far wider than the real one, as it is in PbTe and Bi₂Te₃."], "structure": {"cell": {"a": 10.392, "b": 3.55, "c": 11.156, "beta": 114.93}, "sites": [["Bi", "2e", 0.0916, 0.25, 0.3599], ["Co", "2e", 0.2511, 0.25, 0.7562], ["Co", "2e", 0.4619, 0.25, 0.3598], ["Ga", "2e", 0.6548, 0.25, 0.9099], ["S", "2e", 0.0622, 0.25, 0.8123], ["S", "2e", 0.2562, 0.25, 0.1592], ["S", "2e", 0.4493, 0.25, 0.7147], ["S", "2e", 0.6269, 0.25, 0.5665], ["S", "2e", 0.6421, 0.25, 0.1064], ["S", "2e", 0.8495, 0.25, 0.3881]], "relaxed_in": "r²SCAN", "starting_structure": "a calculated one from the Open Quantum Materials Database"}, "values": {"filled_shells": {"Bi 6s": {"electrons_per_atom": 1.9, "centre_eV": -10.65, "lower_mark_eV": -14.7, "upper_mark_eV": -4.2}, "Bi 6p": {"electrons_per_atom": 2.2, "centre_eV": null, "lower_mark_eV": null, "upper_mark_eV": -1.5}, "Co 3d": {"electrons_per_atom": 7.6, "centre_eV": -1.91, "lower_mark_eV": -4.2, "upper_mark_eV": -0.8}, "Ga 4s": {"electrons_per_atom": 1.0, "centre_eV": -8.06, "lower_mark_eV": -14.5, "upper_mark_eV": -3.2}, "Ga 4p": {"electrons_per_atom": 1.7, "centre_eV": null, "lower_mark_eV": null, "upper_mark_eV": -2.1}, "S 3p": {"electrons_per_atom": 4.5, "centre_eV": -3.53, "lower_mark_eV": -6.1, "upper_mark_eV": -1.1}}, "shares_within_0.3_eV_of_the_valence_band_top_percent": {"S 3p": 61, "Co 3d": 30, "Bi 6s": 3, "Bi 6p": 2, "the rest": 4}, "shares_within_0.3_eV_of_the_conduction_band_bottom_percent": {"Co 3d": 56, "S 3p": 25, "Bi 6p": 8, "Ga 4p": 1, "the rest": 9}, "shares_of_the_highest_filled_state_percent": {"S 3p": 79, "Co 3d": 11, "Bi 6s": 5, "Bi 6p": 1, "the rest": 4}, "shares_of_the_lowest_empty_state_percent": {"Co 3d": 57, "S 3p": 23, "Bi 6p": 8, "Ga 4p": 1, "Bi 6s": 1, "the rest": 10}}, "ground_state": {"method": "r²SCAN", "program": "our DFT code", "energy_above_hull_meV_per_atom": 63, "magnetic_order": "none"}, "notes_on_the_results": {"notes": ["Part of Bi 6p lies far down, among the s bands, which pull its lower mark down to −13.2 eV, and can pull its centre too, which comes out at −4.96 eV, so neither is given as a value.", "Part of Ga 4p lies far down, among the s bands, which pull its lower mark down to −14.2 eV, and can pull its centre too, which comes out at −7.42 eV, so neither is given as a value."]}, "run_times": {"this_property": ["Our DFT code, r²SCAN single point with density of states (20 atoms, 72 k-points, 576-point k-mesh for the density of states): 58 s on 16 vCPUs (AMD EPYC)."]}}